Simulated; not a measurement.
{"formula": "Zr4AuZn", "space_group": "P4/mmm", "property": "orbital make-up of the electronic states", "method": {"name": "r²SCAN, with Löwdin's projections of the states", "program": "our DFT code", "known_error": "In our tests on 61 crystals, our DFT code and VASP agreed within 0.05 eV on a centre and 1 point on a share nine times in ten, but another choice of orbitals often changes a share by 10 to 60% of itself, and typically moves a centre by 0.1 eV, or by 0.3 for an early metal's d and 0.7 for a metal's p."}, "notes": ["Our DFT code projects the states on free atoms' orbitals, made orthogonal by Löwdin's method, and our own script averages over energy, so counts and shares are approximate.", "A shell's centre is the mean energy of the middle 80% of its filled states, over all its element's atoms, and its marks are the means around their 10% and 90% points. Its count includes its share of the bonds, so a formally empty shell has one too.", "In our tests against measurement (in arXiv:1505.05245 and arXiv:2007.11150), r²SCAN put the d states of Zn and Cd 1.6 to 3.2 eV too high.", "Energies are from the Fermi level, and states are counted down to −12 eV, or −17 for Zr 4d and Zn 3d. A shell may have gaps between its marks, so its centre is a mean and needn't be a level. Weight in a distant band can pull a mark far out, and the centre too.", "Densities of states are of both spins, and are converged to about 5%, except beside narrow peaks and in dips. Those at the Fermi level are averaged over about 0.1 eV, so beside a steep edge they take in its tail.", "The rest of the states lies in shells that aren't named, such as most elements' outer s, or in no orbital, as between the atoms. Most metals' empty p shells aren't projected on, so their neighbours' counts and shares take in part of that weight.", "These states are calculated without spin–orbit coupling, which would split Au 5d."], "values": {"filled_shells": {"Zr 4d": {"electrons_per_atom": 3.2, "centre_eV": -1.63, "lower_mark_eV": -4.5, "upper_mark_eV": -0.5}, "Au 5d": {"electrons_per_atom": 9.5, "centre_eV": -5.35, "lower_mark_eV": -6.0, "upper_mark_eV": -4.0}, "Zn 3d": {"electrons_per_atom": 9.9, "centre_eV": -7.34, "lower_mark_eV": -7.5, "upper_mark_eV": -7.2}}, "states_at_the_fermi_level_per_eV_per_atom": 0.79, "mean_states_per_eV_per_atom_in_ranges_from_the_fermi_level": {"−1.5 to 0 eV": 0.96, "−0.3 to 0 eV": 0.6, "0 to 0.3 eV": 0.75, "0 to 1.5 eV": 1.09}, "shares_at_the_fermi_level_percent": {"Zr 4d": 70, "Au 5d": 1, "the rest": 29}, "states_at_the_fermi_level_per_eV_per_atom_of_its_element": {"Zr 4d": 0.82, "Au 5d": 0.067, "Zn 3d": 0.016}}, "structure": {"cell": {"a": 3.295, "c": 11.451}, "sites": [["Zr", "2g", 0, 0, 0.3479], ["Zr", "2h", 0.5, 0.5, 0.1633], ["Au", "1a", 0, 0, 0], ["Zn", "1d", 0.5, 0.5, 0.5]], "relaxed_in": "r²SCAN", "starting_structure": "a guess, made by putting other elements into a structure that a learned potential had relaxed, and scaling its cell"}, "ground_state": {"method": "r²SCAN", "program": "our DFT code", "energy_above_hull_meV_per_atom": 27, "magnetic_order": "none"}, "notes_on_the_results": {"notes": ["Within 1.5 eV of the Fermi level the density of states, per eV and atom and averaged over about 0.1 eV, is highest (1.99) at +1.45 eV. Within 1.5 eV of the Fermi level it is lowest (0.48) at −0.35 eV."]}, "run_times": {"this_property": ["Our DFT code, r²SCAN single point with density of states (6 atoms, 363 k-points, 2,400-point k-mesh for the density of states): 33 s on 4 vCPUs (AMD EPYC)."]}}